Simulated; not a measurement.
{"formula": "CaIrO3", "space_group": "R-3c", "property": "magnetic ordering temperature, exchange couplings and magnons", "method": {"name": "r²SCAN linear response, with a classical Monte Carlo", "program": "The DFT code and UppASD 6.0.2"}, "notes": ["These values belong to the calculated collinear order, which may well not be the real one, and another order would have others.", "The spins are turned slightly, with all the electrons free to relax, and the energy is mapped on E = −Σ J e·e over pairs of unit vectors, so a positive J favours parallel spins.", "The Curie–Weiss temperature is much rougher than an ordering temperature, and can have the wrong sign where couplings compete.", "A coupling's neighbours are the number of such pairs that an atom of its first site has, on average.", "The values leave out spin–orbit coupling.", "The remaining notes are on the crystal's structure and ground state.", "Without a U, r²SCAN can turn an insulating oxide or halide with moments into a metal.", "The magnetic orders were compared without spin–orbit coupling, which is strong on Ir, and can change which is lowest.", "r²SCAN can give a metal moments that are too large, or that the real one lacks, and can choose the wrong order."], "caution": "Some of these results are doubtful; see the notes after them.", "values": {"curie_temperature_K": 261, "mean_field_temperature_K": 432, "curie_weiss_temperature_K": 432, "model_keeps_the_order": true, "magnon_bandwidth_meV": 580, "mean_spins_with_what_they_induce_μB": {"Ir": 1.0}, "chief_couplings": [{"pair": "Ir–Ir", "distance_Å": 3.86, "neighbours": 6, "J_meV": 24.7}, {"pair": "Ir–Ir", "distance_Å": 5.34, "neighbours": 6, "J_meV": -4.1}, {"pair": "Ir–Ir", "distance_Å": 5.58, "neighbours": 6, "J_meV": -3.9}, {"pair": "Ir–Ir", "distance_Å": 6.79, "neighbours": 6, "J_meV": 1.1}, {"pair": "Ir–Ir", "distance_Å": 7.73, "neighbours": 6, "J_meV": 2.1}, {"pair": "Ir–Ir", "distance_Å": 11.59, "neighbours": 6, "J_meV": -1.3}, {"pair": "Ir–Ir", "distance_Å": 11.59, "neighbours": 6, "J_meV": 0.0}]}, "structure": {"cell": {"a": 5.583, "c": 12.789}, "sites": [["Ca", "6a", 0, 0, 0.25], ["Ir", "6b", 0, 0, 0], ["O", "18e", 0.4029, 0, 0.25]], "relaxed_in": "r²SCAN", "starting_structure": "a calculated one from the Open Quantum Materials Database"}, "ground_state": {"method": "r²SCAN", "program": "dft", "energy_above_hull_meV_per_atom": 81, "magnetic_order": "ferromagnetic"}, "notes_on_the_results": {"notes": ["An oxide or a halide without a gap is often a false metal, whose couplings can be far from the real crystal's.", "In this calculation it is a metal. The moment on O (0.12 μB) counts as induced, and not as a spin. Induced moments are by Hirshfeld's partitioning.", "All of one atom's couplings add up to: Ir +112 meV. The model fades them out between 12 and 24 Å, and each sum is of the faded ones, though the chief couplings are given whole.", "In the model this order is stable against every small turn, so no spiral, canting or other order lies lower.", "Moments this small change their size as they turn, which the model leaves out, so the temperatures may be wrong by a factor of two or more. Couplings that oppose this order cancel 38% of those that favour it. The Monte Carlo's figure is sensitive to errors in that share.", "The magnons are from linear spin-wave theory without anisotropy, and the stiffness D of ħω = Dq² is 259 meV Å². That is an exchange stiffness A of 1.8 pJ/m. But the long waves depend too much on distant couplings for that to be given as a value. The higher magnons would be broadened by the electrons' spin flips. The model holds these small moments at a fixed size, so its magnons may be far off.", "The response is on a k-mesh of 729 points, with a smearing of 0.1 eV.", "A metal's distant couplings converge slowly. In our test on 142 metals of up to 16 atoms, by the force theorem, a k-mesh 1.5 times as fine, with the couplings faded out by 36 Å, changed the mean-field temperature by a median 1%. It changed those stiffnesses and magnon speeds that we would give as values by a median 3%, and one in ten by over 14%, and it reversed the order's stability against small turns in 9 of the metals.", "The remaining notes are on the crystal's structure and ground state.", "The crystal lies 81 meV per atom above another structure of this formula, a measured one (COD 9010357) in space group Cmcm.", "The Ir ions lie on a symmetry axis and, by a rough count from the net moment, may have their d level partly filled, and no run started from a Jahn–Teller distortion that alternates from ion to ion. So r²SCAN could have missed a gap that needs such a distortion, or an order of the orbitals or charges.", "Spin–orbit coupling takes the ground state's density of states at the Fermi level from 0.32 to 0.24 per eV per atom."]}, "run_times": {"this_property": ["r²SCAN single point (10 atoms, 5×5×5 k-mesh, spin-polarised, light settings): 8 s on 4 vCPUs (AMD EPYC).", "r²SCAN single point with exchange couplings (10 atoms, 9×9×9 k-mesh, spin-polarised): 7.4 min on 4 vCPUs (Intel Xeon).", "UppASD, classical Heisenberg Monte Carlo temperature scan with the model's ground state and spin waves (2 spins and 996 couplings per cell, supercells of some thousands of spins): 6.5 min on 2 vCPUs (Intel Xeon).", "Together these used 43 vCPU-minutes."]}}